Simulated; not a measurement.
{"formula": "Ca5MnS6", "space_group": "C2/m", "property": "refractive index and optical absorption", "method": {"name": "r²SCAN by independent particles, moved to HSE06's gap, without excitons, local fields, phonons or spin–orbit coupling", "program": "dft", "known_error": "We have no test on magnets, and in our tests on 54 other crystals with direct gaps over 1.2 eV, it missed the refractive index measured below the gap by 3% on average."}, "notes": ["In a magnet one shift for all transitions is crude, and those within an ion's own shell, which colour many such crystals, are missing.", "The onsets share the error of HSE06's gap. In our tests on eight chalcogenides of divalent manganese, HSE06 missed the measured gap by 0.3 eV on average, and was about 1 eV too narrow in the one oxide.", "The remaining notes are on the crystal's structure and ground state.", "r²SCAN can choose the wrong magnetic order, or give one to a crystal that really has none."], "caution": "The crystal's structure or ground state is in some doubt; see the notes after the results.", "structure": {"cell": {"a": 6.878, "b": 11.918, "c": 6.876, "beta": 109.46}, "sites": [["Ca", "2a", 0, 0, 0], ["Ca", "4g", 0, 0.333, 0], ["Ca", "4h", 0, 0.1665, 0.5], ["Mn", "2d", 0, 0.5, 0.5], ["S", "4i", 0.2593, 0, 0.7417], ["S", "8j", 0.2425, 0.3387, 0.7438]], "relaxed_in": "r²SCAN", "starting_structure": "a calculated one from the Alexandria database"}, "values": {"refractive_index_at_long_wavelengths": 2.16, "electronic_permittivity": 4.68, "refractive_index_at_589_nm": 2.24, "birefringence_at_long_wavelengths": 0.002, "birefringence_at_589_nm": 0.003, "abbe_number": 21, "onset_of_direct_absorption_at_1_per_μm_eV": 4.04, "onset_above_band_gap_eV": 0.72, "onset_of_direct_absorption_at_10_per_μm_eV": 4.63, "direct_absorption_at_589_nm_per_μm": 0, "efficiency_of_an_ideal_solar_cell_0.5_μm_thick_by_direct_absorption_percent": 0.4}, "ground_state": {"method": "r²SCAN", "program": "dft", "energy_above_hull_meV_per_atom": 38, "magnetic_order": "antiferromagnetic"}, "notes_on_the_results": {"notes": ["Every transition is moved up by 0.94 eV, which makes the least direct gap 3.46 eV, as in HSE06. The band gap in HSE06 is 3.33 eV, and without phonons nothing is absorbed between the two.", "The transition across r²SCAN's least direct gap is forbidden or nearly so: its Kane energy 2|p|²/m is under 0.01 eV. The first transition at that point whose mean Kane energy is 1 eV or more lies 1.13 eV higher.", "Direct absorption that is under 1 per μm, but can still matter in a thick piece, begins at the least direct gap of 3.46 eV.", "Some polarisation reaches 1 per μm at 3.75 eV, and at 4.21 eV all of them do, a spread of 0.46 eV. The first polarisation lies at 5° from c and the last nearly perpendicular to the bc plane, 77° apart.", "Up to 10 eV, the mean ε₂, smoothed, has a peak of 7.9 at 7.3 eV.", "The remaining notes are on the crystal's structure and ground state.", "Without a U, the gap in r²SCAN of a compound with moments on an open d shell can be several times too narrow."]}, "run_times": {"this_property": ["HSE06 single point with band energies (24 atoms, 18 k-points, bands at 4 k-points, spin-polarised): 66 s on 16 vCPUs (AMD EPYC).", "r²SCAN single point with independent-particle optics, 2 runs (24 atoms, 80 k-points, spin-polarised): 36 s (1 k-point for the optics, 106 empty bands) and 33 min (160 empty bands) on 16 vCPUs (AMD EPYC).", "Together these used 9.2 vCPU-hours."]}}